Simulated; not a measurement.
{"property": "adsorption energy", "adsorbate": "CHF3", "adsorbate_name": "trifluoromethane", "adsorbate_formula": "CHF3", "surface": "bare rutile TiO₂(110)", "series": ["Adsorption of the fluoromethanes on bare rutile TiO₂(110), changing the number of F", "Adsorption of compounds of C on bare rutile TiO₂(110), changing the ligands", "Adsorption of CHF3 on rutile TiO₂(110), changing how the surface is ended"], "definition": "The energy of the slab with one adsorbate, less those of the relaxed clean slab and the free adsorbate, so that a negative one means binding. It has no zero-point, thermal or spin–orbit term.", "method": "Plane-wave PAW DFT, with a dipole correction and Gaussian smearing of 0.01 eV, extrapolated to none. r²SCAN+rVV10 relaxed the slabs at a cutoff of 570 eV with a shifted 2×2 mesh. rev-vdW-DF2, RPBE-D3, HSE06-D3 and ωB97M-V are self-consistent single points on those structures, at 510 eV (570 for ωB97M-V). D3 is the dftd3 library's, with zero damping for RPBE and Becke–Johnson damping for HSE06. The free adsorbate is in a box, at Γ. The DFT code's cutoffs are the middle of a smooth edge, and its single points have its search for lower electronic states. The slab's runs have no spin, and that with the adsorbate was tested for a magnetic state.", "slab": "The slab was cut from the bulk crystal, with 3 trilayers, of which the lowest is held. Its back has split water, which stands in for the crystal below. Its cell has 78 O, 12 H and 36 Ti, and one adsorbate on one side, which is 0.87 per nm².", "search": "The learned potential PET-MAD with D3 and another learned potential proposed poses from 208 starts and 48 further moves. DFT took a few steps in 10 trials, and went on to relax 4. The search was for the whole molecule, and didn't look for its reactions, whose products may lie much lower. Starts were put in contact, so a barrier may lie between the gas and a structure here.", "known_errors": "Against 25 measured energies of small molecules on bare MgO, TiO₂ and ZnO, r²SCAN+rVV10 passed our check. It missed them by 0.12 eV on average (20% of their mean), always binding too strongly, and changes between like cases by 0.08 eV (23%). The other methods' errors in the energies were 9% in rev-vdW-DF2, 17% in RPBE-D3, 24% in HSE06-D3 and 19% in ωB97M-V. None of those adsorbates had F, so this case counts as unchecked. In 76 adsorptions of molecules on silicon and, less often, its oxide and nitride, mostly weak ones, the mean differences from our values corrected to CCSD(T) were 8% (0.05 eV) for r²SCAN+rVV10, 10% for rev-vdW-DF2, 12% for ωB97M-V, 15% for RPBE-D3 and 17% for HSE06-D3. In 70 random cases, two searches that were at least as thorough as this one differed by over 0.05 eV in five (by up to 1.2 eV, or about 50%), and in a sixth only one of them found a minimum with the molecule whole. So a lower structure is missed in a few per cent or more. In 25 cases, 1.3 to 2 times the area moved the energy by 0.02 eV on average (1%), and 0.19 at most. In 27 cases on nine crystalline faces, a slab half as thick again moved it by 0.01 eV on average (1%) and 0.08 at most, but on rutile TiO₂(110) the thickness moved it by up to 0.3 eV (12%).", "notes": ["Binding on this face swings with the number of layers. On the bare slab, split water is bound about 0.1 eV (8%) more strongly than the mean for six and seven layers, and NH₃ within 2% of it. The slab's highest filled level lies in its lower half, about 0.3 eV inside the upper half's gap."], "adsorption_energy_eV": {"r²SCAN+rVV10": -0.67, "rev-vdW-DF2": -0.48, "RPBE-D3": -0.34, "HSE06-D3": -0.52, "ωB97M-V": -0.66}, "agreement": "The 5 functionals agree on the sign. They span 0.33 eV, or 49% of r²SCAN+rVV10's value.", "log10_of_the_desorption_rate_per_s": {"about": "Only an estimate, which takes the binding energy for the barrier. Its prefactor of 1e16 per second is assumed, and could be off by two or three powers of ten. Each 0.1 eV of error in the energy is about another, and r²SCAN+rVV10 mostly binds too strongly, so the true rate is probably higher, and may lie outside the range. A reaction may come first.", "150 °C": {"r²SCAN+rVV10": 8, "range_over_the_functionals": [8, 12]}, "300 °C": {"r²SCAN+rVV10": 10, "range_over_the_functionals": [10, 13]}}, "in_r²SCAN+rVV10": {"geometry": {"about": "A bond here is a distance within 0.4 Å of the sum of two covalent radii, or 0.3 Å with H.", "binding": "2 of its F are each bonded to 1 Ti of the surface.", "bonds_to_the_surface": {"adsorbate F (which had bonds to 1 C) to surface Ti (which had bonds to 5 O)": {"ang": [2.51, 2.54], "bond_index_ICOBI": [0.09, 0.08]}}, "height_of_its_lowest_F_over_the_outermost_O_ang": 1.07, "its_most_changed_bonds_free_and_adsorbed_ang": {"C–F": [[1.339, 1.366], [1.338, 1.364], [1.338, 1.316]], "C–H": [[1.091, 1.088]]}, "largest_move_in_the_slab_but_for_H_ang": {"O": 0.08}, "shortest_distance_to_its_periodic_images_ang": 9.13}, "parts_of_the_energy_eV": {"straining_the_slab": 0.06, "straining_the_adsorbate": 0.03, "joining_the_two_in_those_shapes": -0.76}, "rVV10's_term_within_the_whole_eV": -0.25, "bader_charges_e": {"net_on_the_adsorbate's_atoms": 0.0, "at_its_closest_bonds_before_and_after": {"adsorbate F (which had bonds to 1 C)": [-0.67, -0.68], "surface Ti (which had bonds to 5 O)": [2.33, 2.34]}}, "dipole_of_the_free_adsorbate_debye": 1.56, "shift_of_the_vacuum_level_on_adsorption_eV": -0.23, "vibrations": {"about": "Harmonic and unscaled. The slab is fixed but for atoms bonded to the adsorbate (unless 6.5 or more times as heavy as their partner), so some modes are partly the slab's. The zero-point change is with all of it fixed. The adsorbed list has only modes with over 12% of their kinetic energy on the adsorbate. Modes against the surface are rough, and those under 100 cm⁻¹ aren't listed.", "free_per_cm": [3102, 1376, 1375, 1133, 1128, 1125, 696, 503, 503], "adsorbed_per_cm": [3157, 1390, 1336, 1194, 1055, 1006, 680, 510, 503, 155, 114, 105, 100], "change_of_zero_point_energy_on_adsorption_eV": 0.03}, "other_relaxed_structures": [{"binding": "2 of its F are each bonded to 1 Ti of the surface.", "closest_bonds": ["adsorbate F (which had bonds to 1 C) to surface Ti (which had bonds to 5 O), 2.56 Å", "adsorbate F (which had bonds to 1 C) to surface Ti (which had bonds to 5 O), 2.56 Å"], "energy_from_the_same_zero_eV": -0.53}], "structure": {"about": "In Å, from the slab's nearest atom, with z along the outward normal.", "cell_ang": [[10.972, 0.0, 0.0], [3.312, 10.46, 0.0], [0.0, 0.0, 27.0]], "adsorbate": ["C -0.35 2.91 1.64", "H 0.28 2.04 1.44", "F 0.19 4.03 1.10", "F -0.53 3.13 2.93", "F -1.58 2.74 1.08"], "nearest_atoms_of_the_slab": ["O 0.00 0.00 0.00", "Ti -1.91 2.58 -1.41", "O 2.35 1.72 0.00", "Ti 0.47 4.32 -1.41", "O 0.01 2.45 -1.19", "O -1.44 4.44 -1.18", "Ti 1.21 0.81 -1.10", "O -2.38 0.71 -1.13", "O -3.83 2.68 -1.11", "O 2.39 4.21 -1.13", "O 0.95 6.18 -1.11", "O -3.81 5.18 0.00", "O -1.44 6.92 0.00"]}}, "orbital_levels_from_the_vacuum_eV": {"about": "A thin slab's edges differ from a thick crystal's, and may be those of either face. An empty level within 1.2 eV of the vacuum is left out.", "r²SCAN+rVV10": {"clean_slab_over_the_whole_zone": {"highest_filled": -7.53, "lowest_empty": -5.3}, "free_adsorbate": {"highest_filled": -9.95}, "clean_slab_on_the_mesh": {"highest_filled": -7.59, "lowest_empty": -5.22}, "with_the_adsorbate_on_the_mesh": {"highest_filled": -7.36, "lowest_empty": -4.98, "shares_of_those_on_the_adsorbate": [0.0, 0.0]}}, "HSE06": {"clean_slab_over_the_whole_zone": {"highest_filled": -8.26, "lowest_empty": -4.88}, "free_adsorbate": {"highest_filled": -11.04}, "clean_slab_on_the_mesh": {"highest_filled": -8.33, "lowest_empty": -4.82}, "with_the_adsorbate_on_the_mesh": {"highest_filled": -8.11, "lowest_empty": -4.59, "shares_of_those_on_the_adsorbate": [0.0, 0.0]}}}, "runs_below": "They are those on the slab with its adsorbate, and any that ran out of memory. The references' had like inputs, and are left out with their warnings. The first steps were stopped after six on purpose, which the DFT code can call a failure.", "run_times": ["relaxations with a learned potential, and not DFT (131 atoms): 37 s on one shared H100.", "search for poses with the learned potential PET-MAD-S 1.6.0 and D3 (131 atoms): 1,505 s on 16 vCPUs (AMD EPYC).", "r²SCAN+rVV10 first steps from several poses in the DFT code, 3 runs (131 atoms): 576 to 1,193 s each on 8 vCPUs (AMD EPYC, Intel Xeon).", "r²SCAN+rVV10 relaxation, 3 runs (131 atoms): 242 to 521 s each on 8 vCPUs (AMD EPYC, Intel Xeon).", "r²SCAN+rVV10 forces at displaced structures, for vibrations, in the DFT code (131 atoms): 2,733 s on 8 vCPUs (AMD EPYC).", "r²SCAN+rVV10 single point, 2 runs (131 atoms): 639 to 734 s each on 16 vCPUs (Intel Xeon).", "rev-vdW-DF2 and RPBE single points (131 atoms): 112 s on 8 vCPUs (AMD EPYC).", "run in the DFT code that needed more memory, 2 runs: 650 to 2,308 s each on 8 vCPUs (AMD EPYC, Intel Xeon).", "HSE06 single point (131 atoms): 1,029 s on 16 vCPUs (Intel Xeon).", "ωB97M-V single point (131 atoms): 3,464 s on 16 vCPUs (Intel Xeon)."]}